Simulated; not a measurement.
{"material": "amorphous SiO₂/largely crystalline HfO₂ with an oxide layer of 50% Ga and 50% Sc, at 3.6×10¹⁴ cations/cm²", "family": "thinner and thicker dipole layers between amorphous silica and largely crystalline hafnia", "design": {"dopant": "Sc", "codopant": "Ga", "share": 50, "cations": 4}, "added_cations_1e14_per_cm2": {"Ga": 1.81, "Sc": 1.81}, "method": "Learned potentials made this structure. NEP89 quenched the two films, and PET-MAD relaxed them, and then, with every mass set to 25 u, melted the middle of the stack at 5000 K, held it at 3200 K for 4.5 ps, cooled it to 1400 K in 9 ps and then to 100 K, and relaxed it. r²SCAN at 500 eV (PAW, Γ point, dipole correction) then relaxed it for up to 12 steps, towards 0.12 eV/Å. Atoms tagged 0 stayed where the potentials put them, and those tagged 2 moved as one body. The undoped stacks' and crystalline oxides' values were calculated beforehand in the DFT code, with the same PAW files. A threshold shift is the vacuum step of a blank, which is the same stack with a layer of HfO₂, less this stack's. The blank's layer has as many cations as this one. What HSE06 adds to the blank is taken from a blank with eight. No cell was tested for whether bonds still join the silica to the hafnia.", "check_against_measurements": "At this dose the method failed its check. With La, Al and Y, mean shifts from the blank were 0.165 V off, where predicting no shift gives 0.166, though the three came out in the measured order. From the stack with no layer, which wasn't the check's zero, they were 0.05 V off. The measured values were interpolated or scaled from other doses, and the other elements and quantities are unchecked at this one. No measured shift was compared for Ga. Measured with Sc alone, in other stacks: −0.05 V for a whole film of its oxide, with fixed charge taken out (Adachi et al., ECS Transactions 11(4), 157, 2007).", "limits": "There is no silicon channel, gate metal or fixed charge, and the layer was put at the interface by hand. The potentials have no explicit long-range electrostatics. PET-MAD's energies favour large dipoles more than r²SCAN's do, so it probably exaggerates differences between layers. The slab's free faces can set its gap. The melt's height is fixed by an assumed volume for each oxide, which the added thickness mostly repeats.", "note": "This is one small glass. Its step scatters from glass to glass by 0.6 to 1.2 V, depending on the layer, so only the mean of many is a prediction. A state's shares are as the DFT code divides it among the atoms, and another division would give other shares.", "zero_of_the_shifts": "The blank only adds HfO₂ to HfO₂, which should shift nothing, yet its vacuum step lies 0.21 ± 0.05 V from that of the stack with no layer, for an unknown cause. So the zero of these shifts is unsure by about that much, and those from the blank were mostly more negative than the measured ones. This layer's mean shift is negative from the blank and positive from the stack with no layer, so the calculation doesn't show which way it moves a threshold.", "threshold_shift_of_all_cells_V": {"mean": -0.055, "standard_error": 0.077, "cells": 127, "mean_from_the_stack_with_no_layer": 0.153}, "r2SCAN": {"vacuum_step_hafnia_less_silica_eV": -1.651, "slab_gap_eV": 3.962, "highest_filled_state_shares": {"O": 0.96, "Si": 0.0, "Hf": 0.04, "Sc": 0.0, "Ga": 0.0}, "lowest_empty_state_shares": {"O": 0.43, "Si": 0.01, "Hf": 0.43, "Sc": 0.11, "Ga": 0.02}, "threshold_shift_V": -0.201, "largest_force_left_eV_per_angstrom": 0.074, "dopants": {"Ga": {"effective_coordination_number": 3.72, "oxygen_bond_angstrom": 1.825, "share_of_its_oxygens_on_Si": 0.62, "share_of_its_oxygens_on_Hf": 0.38}, "Sc": {"effective_coordination_number": 4.38, "oxygen_bond_angstrom": 2.066, "share_of_its_oxygens_on_Si": 0.4, "share_of_its_oxygens_on_Hf": 0.8}}, "Si_O_Si_bridges": 42, "oxygens_on_one_Si": 12, "O_O_bonds": 0}, "structure_from_the_learned_potentials": {"cell_angstrom": [10.5, 10.5, 28.0], "elements": "O O O O Si O Si O O O O O Si O O Si Si Si O Si Si O O O Si O Si O O Si O O O Si O O O O O Si Si O O Si O O O O O Si Si O O O O O O Si Si O Si O O O Si Si O O Si O O Si O O Hf Hf O O O O O O O O O Hf Hf O Hf O Hf Hf Hf Hf O O Hf O Hf O O O O O O O O Hf Hf O Hf Hf Hf O O O Hf O O O O O O Hf O Hf O O O O O O Hf Hf O O O Hf O O O O Hf Hf O Sc O Sc O Ga O Ga O O", "tags": "1011000011011110101110010000111011011111000100010111010000001110010100101121121211222112121112222122121112122222112222212112111112122121111222121111111111", "positions_angstrom": [[4.732, 1.482, 14.411], [8.443, 6.073, 7.933], [7.173, 7.542, 12.206], [5.63, 10.297, 12.274], [9.724, 2.888, 8.414], [2.887, 0.908, 8.118], [4.263, 3.494, 7.086], [10.034, 6.24, 5.923], [0.758, 8.989, 10.295], [10.194, 0.494, 13.491], [4.219, 4.968, 6.419], [5.868, 5.206, 11.745], [3.44, 1.816, 9.343], [5.614, 7.129, 10.059], [1.046, 4.415, 11.583], [7.697, 0.242, 5.944], [2.119, 3.214, 11.58], [8.454, 5.959, 6.299], [6.77, 1.75, 10.906], [4.243, 5.1, 11.981], [7.428, 7.799, 13.774], [3.634, 6.554, 8.281], [2.22, 6.694, 6.117], [1.254, 2.27, 12.651], [1.938, 1.7, 7.032], [7.77, 4.581, 5.709], [6.352, 8.117, 6.203], [4.83, 7.526, 6.059], [8.147, 6.101, 10.464], [5.87, 0.414, 10.813], [7.498, 3.892, 9.462], [3.028, 2.708, 6.33], [8.913, 8.832, 9.119], [8.554, 5.14, 9.237], [8.655, 2.882, 7.226], [9.158, 1.917, 9.601], [6.145, 4.641, 14.764], [3.878, 5.84, 13.352], [2.222, 2.248, 10.307], [7.987, 2.672, 10.472], [7.491, 9.409, 8.587], [9.236, 10.458, 5.5], [0.541, 7.594, 8.018], [1.991, 8.85, 11.351], [6.641, 9.567, 5.471], [3.904, 3.24, 8.678], [10.012, 4.357, 9.049], [6.624, 9.86, 9.86], [6.643, 8.289, 7.786], [3.996, 7.014, 9.812], [6.695, 6.478, 11.103], [3.254, 8.365, 10.416], [7.672, 0.173, 7.578], [1.817, 7.772, 12.574], [0.144, 10.117, 7.785], [0.609, 8.67, 5.616], [5.844, 3.1, 6.915], [0.024, 8.908, 8.866], [0.727, 7.261, 6.417], [7.322, 1.73, 5.392], [1.823, 7.651, 14.188], [3.636, 3.584, 12.048], [3.491, 5.781, 10.724], [1.306, 0.767, 5.86], [0.179, 10.134, 6.155], [1.261, 0.733, 13.271], [0.671, 2.4, 7.833], [1.211, 6.195, 14.676], [3.73, 6.478, 6.684], [7.495, 7.1, 5.657], [4.494, 0.916, 10.13], [7.357, 3.101, 6.298], [10.173, 7.132, 16.737], [4.661, 1.84, 18.97], [7.372, 7.096, 22.18], [4.001, 3.772, 18.154], [7.66, 6.3, 17.827], [8.519, 1.847, 22.608], [2.266, 4.779, 18.534], [8.846, 3.598, 20.795], [10.014, 1.822, 18.872], [2.072, 7.668, 17.566], [3.269, 5.343, 22.606], [0.872, 3.594, 20.602], [0.833, 8.846, 22.561], [6.06, 7.137, 18.518], [6.092, 2.712, 15.091], [8.521, 8.845, 22.608], [0.69, 3.497, 18.394], [6.12, 3.599, 20.596], [4.875, 6.139, 15.013], [5.772, 0.213, 18.439], [3.702, 8.647, 16.997], [7.372, 3.597, 22.182], [3.275, 8.85, 22.605], [6.079, 8.848, 22.55], [4.711, 8.849, 21.075], [5.135, 7.258, 16.789], [9.963, 8.847, 21.086], [3.274, 1.847, 22.604], [3.235, 7.805, 15.047], [3.591, 3.597, 20.787], [7.872, 9.345, 14.044], [2.332, 2.504, 17.427], [5.923, 7.888, 14.408], [3.595, 7.097, 20.795], [4.683, 8.846, 18.843], [4.711, 1.849, 21.075], [7.375, 0.096, 22.182], [0.83, 1.848, 22.563], [9.962, 1.848, 21.087], [2.124, 3.595, 22.185], [8.85, 0.179, 18.378], [2.088, 0.91, 14.634], [8.844, 7.1, 20.79], [6.074, 5.348, 22.552], [2.124, 7.097, 22.186], [6.121, 7.095, 20.594], [0.874, 7.1, 20.601], [3.709, 5.048, 16.352], [3.594, 0.1, 20.788], [10.04, 5.22, 19.009], [7.307, 9.146, 18.498], [2.129, 0.096, 22.187], [4.853, 10.349, 16.545], [9.329, 6.957, 18.493], [9.709, 3.983, 14.182], [0.843, 8.763, 14.857], [7.311, 1.236, 17.837], [0.827, 5.351, 22.554], [4.985, 5.408, 18.912], [8.517, 5.35, 22.605], [4.708, 5.346, 21.077], [3.304, 1.291, 16.099], [6.078, 1.85, 22.549], [9.573, 10.366, 16.48], [2.293, 10.178, 16.984], [9.861, 5.588, 15.181], [10.032, 8.924, 18.77], [8.847, 0.097, 20.796], [0.873, 0.096, 20.606], [6.122, 0.096, 20.596], [0.63, 9.012, 16.812], [9.958, 5.35, 21.081], [8.611, 3.268, 11.806], [1.949, 5.791, 16.816], [0.308, 4.483, 16.674], [5.903, 10.23, 14.14], [4.911, 2.712, 16.639], [10.191, 3.612, 12.514], [2.021, 10.269, 12.18], [8.942, 0.197, 14.717], [7.409, 1.236, 14.804], [8.446, 6.75, 14.426]]}, "structure_after_r2SCAN": {"cell_angstrom": [10.5, 10.5, 28.0], "elements": "O O O O Si O Si O O O O O Si O O Si Si Si O Si Si O O O Si O Si O O Si O O O Si O O O O O Si Si O O Si O O O O O Si Si O O O O O O Si Si O Si O O O Si Si O O Si O O Si O O Hf Hf O O O O O O O O O Hf Hf O Hf O Hf Hf Hf Hf O O Hf O Hf O O O O O O O O Hf Hf O Hf Hf Hf O O O Hf O O O O O O Hf O Hf O O O O O O Hf Hf O O O Hf O O O O Hf Hf O Sc O Sc O Ga O Ga O O", "tags": "1011000011011110101110010000111011011111000100010111010000001110010100101121121211222112121112222122121112122222112222212112111112122121111222121111111111", "positions_angstrom": [[4.802, 1.471, 14.448], [8.443, 6.073, 7.933], [7.185, 7.52, 12.227], [5.649, 10.293, 12.278], [9.724, 2.888, 8.414], [2.887, 0.908, 8.118], [4.263, 3.494, 7.086], [10.034, 6.24, 5.923], [0.764, 8.98, 10.296], [10.243, 0.476, 13.506], [4.219, 4.968, 6.419], [5.89, 5.192, 11.741], [3.447, 1.814, 9.342], [5.623, 7.126, 10.068], [1.071, 4.409, 11.575], [7.697, 0.242, 5.944], [2.142, 3.209, 11.576], [8.454, 5.959, 6.299], [6.789, 1.749, 10.926], [4.268, 5.091, 11.983], [7.47, 7.773, 13.789], [3.634, 6.554, 8.281], [2.22, 6.694, 6.117], [1.287, 2.266, 12.657], [1.938, 1.7, 7.032], [7.77, 4.581, 5.709], [6.352, 8.117, 6.203], [4.83, 7.526, 6.059], [8.16, 6.107, 10.463], [5.883, 0.42, 10.816], [7.501, 3.895, 9.475], [3.028, 2.708, 6.33], [8.913, 8.832, 9.12], [8.558, 5.142, 9.236], [8.655, 2.882, 7.226], [9.164, 1.924, 9.608], [6.178, 4.618, 14.833], [3.924, 5.811, 13.372], [2.228, 2.239, 10.306], [7.999, 2.679, 10.486], [7.491, 9.409, 8.587], [9.236, 10.458, 5.5], [0.541, 7.594, 8.018], [2.002, 8.841, 11.347], [6.641, 9.567, 5.471], [3.904, 3.24, 8.678], [10.012, 4.357, 9.049], [6.628, 9.864, 9.862], [6.643, 8.289, 7.786], [4.006, 7.007, 9.811], [6.708, 6.472, 11.105], [3.263, 8.357, 10.413], [7.672, 0.173, 7.578], [1.845, 7.773, 12.586], [0.144, 10.117, 7.785], [0.609, 8.67, 5.616], [5.844, 3.1, 6.915], [0.024, 8.908, 8.866], [0.727, 7.261, 6.417], [7.322, 1.73, 5.392], [1.868, 7.646, 14.202], [3.658, 3.577, 12.044], [3.51, 5.781, 10.736], [1.306, 0.767, 5.86], [0.179, 10.134, 6.155], [1.306, 0.727, 13.266], [0.671, 2.4, 7.833], [1.263, 6.188, 14.694], [3.73, 6.478, 6.684], [7.495, 7.1, 5.657], [4.506, 0.926, 10.135], [7.357, 3.101, 6.298], [10.237, 7.101, 16.775], [4.676, 1.82, 19.0], [7.389, 7.086, 22.213], [4.019, 3.758, 18.178], [7.692, 6.309, 17.863], [8.537, 1.836, 22.641], [2.282, 4.762, 18.574], [8.863, 3.588, 20.828], [10.033, 1.812, 18.907], [2.12, 7.681, 17.58], [3.286, 5.332, 22.638], [0.889, 3.583, 20.635], [0.85, 8.836, 22.593], [6.077, 7.116, 18.546], [6.151, 2.684, 15.154], [8.538, 8.834, 22.641], [0.706, 3.486, 18.42], [6.137, 3.588, 20.628], [4.907, 6.113, 15.042], [5.803, 0.204, 18.474], [3.751, 8.647, 17.003], [7.389, 3.586, 22.214], [3.292, 8.84, 22.637], [6.096, 8.838, 22.582], [4.728, 8.838, 21.108], [5.167, 7.238, 16.812], [9.98, 8.837, 21.119], [3.292, 1.837, 22.637], [3.285, 7.818, 15.045], [3.608, 3.586, 20.82], [7.915, 9.324, 14.047], [2.352, 2.503, 17.443], [5.98, 7.852, 14.452], [3.613, 7.087, 20.828], [4.712, 8.831, 18.867], [4.728, 1.838, 21.107], [7.392, 0.085, 22.214], [0.848, 1.838, 22.596], [9.98, 1.837, 21.12], [2.142, 3.585, 22.218], [8.88, 0.173, 18.396], [2.154, 0.897, 14.619], [8.861, 7.089, 20.822], [6.092, 5.337, 22.585], [2.142, 7.086, 22.218], [6.139, 7.085, 20.626], [0.891, 7.089, 20.634], [3.722, 5.045, 16.39], [3.612, 0.089, 20.821], [10.062, 5.214, 19.036], [7.341, 9.144, 18.532], [2.146, 0.086, 22.219], [4.889, 10.352, 16.582], [9.361, 6.956, 18.521], [9.789, 3.973, 14.189], [0.879, 8.742, 14.888], [7.339, 1.236, 17.88], [0.844, 5.341, 22.586], [5.007, 5.392, 18.94], [8.534, 5.339, 22.637], [4.726, 5.336, 21.11], [3.33, 1.287, 16.115], [6.096, 1.839, 22.581], [9.606, 10.361, 16.5], [2.328, 10.175, 16.979], [9.921, 5.574, 15.19], [10.072, 8.921, 18.788], [8.865, 0.086, 20.828], [0.89, 0.085, 20.638], [6.14, 0.086, 20.628], [0.669, 9.006, 16.835], [9.976, 5.34, 21.113], [8.631, 3.279, 11.818], [1.961, 5.79, 16.87], [0.322, 4.463, 16.699], [5.949, 10.213, 14.142], [4.932, 2.704, 16.667], [10.222, 3.599, 12.509], [2.048, 10.265, 12.166], [8.99, 0.168, 14.725], [7.454, 1.199, 14.834], [8.506, 6.738, 14.433]]}, "run_times": ["melt and quench of 2 cells with the learned potential PET-MAD, 64 runs (154 atoms): 1,962 to 5,348 s each on 4 vCPUs (AMD EPYC, Intel Xeon).", "r²SCAN relaxation, 128 runs (154 atoms): 89 to 797 s each on 16 vCPUs (AMD EPYC, Intel Xeon).", "HSE06 single point, 4 runs (154 atoms): 390 to 873 s each on 16 vCPUs (AMD EPYC, Intel Xeon)."]}